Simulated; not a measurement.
{"formula": "Y2TiTe4", "space_group": "C2/m", "property": "effective masses", "method": {"name": "r²SCAN+rVV10 without spin–orbit coupling or phonons, as the bare bands' conductivity masses, averaged over each edge's carriers at 300 K", "program": "The DFT code and BoltzTraP2 26.3.1", "known_error": "We have no test on magnets, whose masses depend strongly on the functional."}, "notes": ["A carrier's mass is the harmonic mean over directions.", "The distance to the next band is the least at one k-point, among the states within 0.1 eV of the edge.", "The masses are averaged over magnetic domains.", "The moments are held in their order, which a real crystal may have lost at 300 K. Another order, even of nearly the same energy, can halve or double a heavy mass.", "The remaining notes are on the crystal's structure and ground state.", "Without a U, the gap in r²SCAN+rVV10 of a compound with moments on an open d shell can be several times too narrow.", "r²SCAN+rVV10 can choose the wrong magnetic order, or give one to a crystal that really has none."], "caution": "Some of these results are doubtful; see the notes after them.", "structure": {"cell": {"a": 15.408, "b": 4.256, "c": 7.493, "beta": 118.7}, "sites": [["Y", "4i", 0.2577, 0, 0.2715], ["Ti", "2a", 0, 0, 0], ["Te", "4i", 0.111, 0, 0.4365], ["Te", "4i", 0.3789, 0, 0.0378]], "relaxed_in": "r²SCAN+rVV10", "starting_structure": "a calculated one from the Alexandria database"}, "values": {"electron_mass_mₑ": 1.0, "electron_masses_by_direction_mₑ": {"at 2° from c": 0.56, "along b": 1.3, "at 2° from the normal to the bc plane": 2.5}, "electron_density_of_states_mass_mₑ": 1.7, "effective_density_of_conduction_states_at_300_K_per_cm3": 5.4e+19, "distance_to_the_next_conduction_band_of_its_spin_eV": 0.13, "hole_mass_mₑ": 1.0, "hole_masses_by_direction_mₑ": {"at 17° from the normal to the ab plane": 0.76, "along b": 1.2, "at 17° from a": 1.4}, "hole_density_of_states_mass_mₑ": 1.1, "effective_density_of_valence_states_at_300_K_per_cm3": 2.7e+19, "distance_to_the_next_valence_band_of_its_spin_eV": 0.32}, "ground_state": {"method": "r²SCAN+rVV10", "program": "dft", "energy_above_hull_meV_per_atom": 36, "magnetic_order": "antiferromagnetic"}, "notes_on_the_results": {"notes": ["The gap of these bands, 0.36 eV, is well under HSE06's, 1.08, but HSE06 can overstate the gaps of such compounds, so either may be the nearer.", "The real crystal may be a metal, without these band edges.", "The magnetic cell is twice as large as the crystal's primitive cell. That folds the bands, so the next band can be the same one, brought from another wavevector."]}, "run_times": {"this_property": ["r²SCAN+rVV10 single point with band energies, 5 runs (14 atoms, 100 k-points, spin-polarised): from 39 s (bands at 61 k-points) to 91 s (bands at 320 k-points) on 16 vCPUs (AMD EPYC), summing to 5.5 min.", "BoltzTraP2, band interpolation and Boltzmann transport (14 atoms, 12 bands, 571 irreducible k-points): 7 s on 4 vCPUs (AMD EPYC).", "Together these used 89 vCPU-minutes."]}}